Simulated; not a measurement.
{"formula": "SrMnAl4", "space_group": "Pmma", "property": "electric field gradients and quadrupole couplings", "method": {"name": "r²SCAN", "program": "dft", "known_error": "In our tests on 74 crystals, none a known magnet or with a U, 83 quadrupole couplings lay typically 10% from the measured ones, but small ones can be far off, and in four salts with nearly degenerate d orbitals Fe's Mössbauer splittings were mostly 1.6 to 3 times too large."}, "notes": ["The gradients are for atoms at rest. Vzz is the tensor's principal value of largest size. A coupling is the size of eQVzz/h, for the isotope's tabulated quadrupole moment Q (Stone, IAEA, INDC(NDS)-0833, 2021). A site's number counts its element's sites in the structure's order.", "The gradients are those of the magnetic state, whose order, uneven filling of the orbitals or slight distortion can give a site a gradient or an asymmetry that the structure's symmetry forbids. Where it makes a site's atoms differ, the largest is given. An NQR line leaves out the hyperfine field of that order, which would split it.", "The remaining notes are on the crystal's structure and ground state.", "r²SCAN can give a metal moments that are too large, or that the real one lacks, and can choose the wrong order."], "caution": "Some of these results are doubtful; see the notes after them.", "structure": {"cell": {"a": 7.954, "b": 4.051, "c": 7.363}, "sites": [["Sr", "2e", 0.25, 0, 0.3924], ["Mn", "2e", 0.25, 0, 0.8142], ["Al", "2a", 0, 0, 0], ["Al", "2f", 0.25, 0.5, 0.0461], ["Al", "4j", 0.0628, 0.5, 0.7262]], "relaxed_in": "r²SCAN", "starting_structure": "a calculated one from the Alexandria database"}, "values": {"sites": {"Sr": {"Vzz_1e21_V_per_m2": 1.69, "asymmetry": 0.59, "isotope": "87Sr", "quadrupole_coupling_size_MHz": 12.5, "highest_NQR_line_MHz": 2.02}, "Mn": {"Vzz_1e21_V_per_m2": 2.28, "asymmetry": 0.94, "isotope": "55Mn", "quadrupole_coupling_size_MHz": 18.2, "highest_NQR_line_MHz": 4.87}, "Al1": {"Vzz_1e21_V_per_m2": -4.59, "asymmetry": 0.2, "Vzz_axis": "towards a neighbouring Mn", "isotope": "27Al", "quadrupole_coupling_size_MHz": 16.3, "highest_NQR_line_MHz": 4.84}, "Al2": {"Vzz_1e21_V_per_m2": 1.64, "asymmetry": 0.13, "Vzz_axis": "along a", "isotope": "27Al", "quadrupole_coupling_size_MHz": 5.82, "highest_NQR_line_MHz": 1.74}, "Al3": {"Vzz_1e21_V_per_m2": 1.84, "asymmetry": 0.79, "Vzz_axis": "at 84° to its shortest bond (to Mn)", "isotope": "27Al", "quadrupole_coupling_size_MHz": 6.52, "highest_NQR_line_MHz": 1.79}}}, "ground_state": {"method": "r²SCAN", "program": "dft", "energy_above_hull_meV_per_atom": 75, "magnetic_order": "ferromagnetic"}, "notes_on_the_results": {"notes": ["By Löwdin's projections, Al1's p orbital along the axis of Vzz holds 0.87 electrons, and the two across it 0.65 each on average; Al2's p orbital along the axis of Vzz holds 0.66 electrons, and the two across it 0.78 each on average; Al3's p orbital along the axis of Vzz holds 0.68 electrons, and the two across it 0.76 each on average. These counts move charge from anions to cations, so they compare only between sites with like neighbours, and to about 0.03 electron. In our tests such counts followed large changes of a gradient, but not always those of about 10%.", "At Sr and Mn, a coarser mesh of k-points may change the gradient by up to a quarter, or by 0.04 × 10²¹ V/m² where it is small.", "Where the asymmetry is near 1, Vzz's sign and axis say little."]}, "run_times": {"this_property": ["r²SCAN single point with electric field gradients, 2 runs (12 atoms, spin-polarised): 17 s (360 k-points) and 32 s (792 k-points) on 16 vCPUs (AMD EPYC).", "r²SCAN single point (12 atoms, 400 k-points, spin-polarised): 26 s on 16 vCPUs (AMD EPYC).", "Together these used 20 vCPU-minutes."]}}